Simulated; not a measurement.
{"formula": "Ta2Ni2Ga", "space_group": "Cmmm", "property": "plasma frequency and Fermi velocity", "method": {"name": "r²SCAN", "program": "The DFT code and BoltzTraP2 26.3.1", "known_error": "In our tests on 28 metals, its plasma frequencies missed the measured ones by 13% in the median and were mostly too high, most of all in the magnets Fe and FeSn, at 1.7 and 2.6 times the measured."}, "notes": ["BoltzTraP2 interpolated the bands from 1210 irreducible k-points. The sums over the Fermi surface are at 300 K, without spin–orbit coupling. The plasma frequency is Drude's, unscreened. All electrons are taken to have one mean free path λ, which isn't calculated. Correlations that make electrons heavier are left out."], "structure": {"cell": {"a": 4.088, "b": 12.415, "c": 2.774}, "sites": [["Ta", "4i", 0, 0.1222, 0], ["Ni", "4j", 0, 0.3035, 0.5], ["Ga", "2c", 0.5, 0, 0.5]], "relaxed_in": "r²SCAN", "starting_structure": "a calculated one from the Alexandria database"}, "values": {"plasma_frequency_eV": 4.6, "rms_fermi_velocity_1e5_m_per_s": 4.47, "resistivity_times_mean_free_path_1e-16_ohm_m2": 10.8, "lowest_plasma_frequency_eV": 3.01, "highest_plasma_frequency_eV": 5.83, "resistivity_times_mean_free_path_along_best_axis_1e-16_ohm_m2": 7.02, "resistivity_times_mean_free_path_along_worst_axis_1e-16_ohm_m2": 22.6}, "ground_state": {"method": "r²SCAN", "program": "dft", "energy_above_hull_meV_per_atom": 83, "magnetic_order": "none"}, "notes_on_the_results": {"notes": ["The plasma frequency is 5.83 eV along c, 4.53 along a and 3.01 along b, with a root mean square of 4.60. On their own k-mesh, these sums have 0.57 states per eV and atom at the Fermi level.", "The resistivity times λ is 7.02 × 10⁻¹⁶ Ω m² along c, 10.9 along a and 22.6 along b, with a harmonic mean of 10.8."]}, "run_times": {"this_property": ["r²SCAN single point with band energies, 4 runs (5 atoms, 640 k-points): from 9 s (bands at 190 k-points) to 16 s (bands at 320 k-points) on 4 vCPUs (AMD EPYC), summing to 50 s.", "r²SCAN single point with band energies (5 atoms, 640 k-points, bands at 1,210 k-points): 10 s on 16 vCPUs (AMD EPYC).", "BoltzTraP2, band interpolation and Boltzmann transport, 3 runs (5 atoms, 6 bands): from 7 s (456 irreducible k-points) to 11 s (1,210 irreducible k-points) on 4 vCPUs (AMD EPYC), summing to 26 s.", "Together these used 7.7 vCPU-minutes."]}}